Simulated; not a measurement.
{"formula": "BaMg3Pt2", "space_group": "C2/m", "property": "electric field gradients and quadrupole couplings", "method": {"name": "r²SCAN", "program": "dft", "known_error": "These runs use's own PAW data, which differ from the ground state's."}, "notes": ["The gradients are for atoms at rest. Vzz is the tensor's principal value of largest size. A coupling is the size of eQVzz/h, for the isotope's tabulated quadrupole moment Q (Stone, IAEA, INDC(NDS)-0833, 2021). A site's number counts its element's sites in the structure's order.", "Spin–orbit coupling is left out, which can move the gradients at and beside Pt. In our tests it moved some heavy elements' by next to nothing, and Bi's in Bi₂Se₃ by over half."], "caution": "Some of these results are doubtful; see the notes after them.", "values": {"sites": {"Ba": {"Vzz_1e21_V_per_m2": -5.54, "asymmetry": 0.48, "isotope": "137Ba", "quadrupole_coupling_size_MHz": 31.6, "highest_NQR_line_MHz": 16.4}, "Mg1": {"Vzz_1e21_V_per_m2": 1.33, "asymmetry": 0.36, "isotope": "25Mg", "quadrupole_coupling_size_MHz": 6.42, "highest_NQR_line_MHz": 1.88}, "Mg2": {"Vzz_1e21_V_per_m2": -0.79, "asymmetry": 0.19, "isotope": "25Mg", "quadrupole_coupling_size_MHz": 3.82, "highest_NQR_line_MHz": 1.14}, "Mg3": {"Vzz_1e21_V_per_m2": 2.63, "asymmetry": 0.29, "isotope": "25Mg", "quadrupole_coupling_size_MHz": 12.7, "highest_NQR_line_MHz": 3.74}, "Pt1": {"Vzz_1e21_V_per_m2": 11.2, "asymmetry": 0.97, "Vzz_axis": "towards a neighbouring Mg"}, "Pt2": {"Vzz_1e21_V_per_m2": -19.6, "asymmetry": 0.02, "Vzz_axis": "towards a neighbouring Pt"}}}, "structure": {"cell": {"a": 16.318, "b": 4.389, "c": 8.665, "beta": 115.83}, "sites": [["Ba", "4i", 0.1509, 0, 0.0753], ["Mg", "4i", 0.0342, 0, 0.3559], ["Mg", "4i", 0.32, 0, 0.5554], ["Mg", "4i", 0.4026, 0, 0.3146], ["Pt", "4i", 0.1798, 0, 0.6475], ["Pt", "4i", 0.4853, 0, 0.8341]], "relaxed_in": "r²SCAN", "starting_structure": "a calculated one from the Alexandria database"}, "ground_state": {"method": "r²SCAN", "program": "dft", "energy_above_hull_meV_per_atom": 25, "magnetic_order": "none"}, "notes_on_the_results": {"notes": ["By Löwdin's projections in the DFT code, Pt1's d orbitals hold 9.48 electrons, and dxy + dx²−y² − (dxz + dyz)/2 − dz² is −0.01, with z along the axis of Vzz; Pt2's d orbitals hold 9.39 electrons, and dxy + dx²−y² − (dxz + dyz)/2 − dz² is +0.05, with z along the axis of Vzz. These counts move charge from anions to cations, so they compare only between sites with like neighbours, and to about 0.03 electron. A positive imbalance makes Vzz more positive, but uneven p orbitals, which aren't counted, often outweigh it.", "The gradient at Pt1 and Pt2 is what is left of large parts that cancel.", "At Ba, Mg1, Mg2 and Mg3, a coarser mesh of k-points may change the gradient by up to a quarter, or by 0.04 × 10²¹ V/m² where it is small.", "We haven't compared a gradient at Pt1 and Pt2 with measurement, so the known error doesn't cover it.", "Where the asymmetry is near 1, Vzz's sign and axis say little."]}, "run_times": {"this_property": ["r²SCAN single point with electric field gradients (12 atoms, 768 k-points): 65 s on 16 vCPUs (Intel Xeon).", "r²SCAN single point with electric field gradients on a coarser k-mesh as a check (12 atoms, 384 k-points): 2.4 min on 4 vCPUs (Intel Xeon).", "r²SCAN single point (12 atoms, 384 k-points): 31 s on 16 vCPUs (Intel Xeon).", "Together these used 35 vCPU-minutes."]}}